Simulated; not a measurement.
{"formula": "BaPdO3", "space_group": "P6_3/mmc", "property": "spin–orbit splittings at the band edges", "method": {"name": "r²SCAN with spin–orbit coupling", "program": "dft", "known_error": "In our tests on 11 semiconductors with no atom heavier than tellurium, r²SCAN's split-off energies were typically 5% under the measured ones (in Carrier and Wei, arXiv:cond-mat/0403409), while its gaps are usually too narrow, and its spin splittings have had only one test against measurement (Sakano et al., arXiv:1205.3005)."}, "notes": ["The bands, and so the gap, were made self-consistent with spin–orbit coupling, with no atom moved.", "The crystal has an inversion, which with time reversal keeps every level twofold, so no band's spins are split.", "Coordinates of k are in the reciprocal axes of the conventional cell.", "The remaining notes are on the crystal's structure and ground state.", "In our tests on compounds of Rh, Ir, Pd, Pt or Au with oxygen or a halogen, the gap in r²SCAN was typically 30 to 50% narrower than HSE06's, which may itself be too wide."], "caution": "The crystal's structure or ground state is in some doubt; see the notes after the results.", "structure": {"cell": {"a": 5.703, "c": 5.257}, "sites": [["Ba", "2c", "1/3", "2/3", 0.25], ["Pd", "2a", 0, 0, 0], ["O", "6h", 0.8455, 0.691, 0.25]], "relaxed_in": "r²SCAN", "starting_structure": "a calculated one from the Open Quantum Materials Database"}, "values": {"r²SCAN_gap_without_the_coupling_eV": 1.79, "r²SCAN_gap_with_the_coupling_eV": 1.78, "valence_top_at": "near k = (0.33, 0, 0)", "conduction_bottom_at": "near k = (0.5, 0, 0.38)", "valence_spin_splitting_meV": 0, "valence_spin_splitting_coefficient_α_eV_Å": 0, "conduction_spin_splitting_meV": 0, "conduction_spin_splitting_coefficient_α_eV_Å": 0}, "ground_state": {"method": "r²SCAN", "program": "dft", "energy_above_hull_meV_per_atom": 25, "magnetic_order": "none"}, "notes_on_the_results": {"notes": ["Without the coupling, neither edge is a threefold level that lies clear of the other bands, so no split-off energy is given.", "The remaining notes are on the crystal's structure and ground state.", "The crystal lies 25 meV per atom above another structure of this formula, one built by analogy with a form of BaMnO₃, in space group P6_3cm."]}, "run_times": {"this_property": ["r²SCAN+SOC single point with band energies (10 atoms, 80 k-points, with a search for the band edges over many further k-points): 8 s on 16 vCPUs (Intel Xeon)."]}}